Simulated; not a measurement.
{"what": "The least recoil energy that knocks F off a surface, as in sputtering and in the ion step of plasma atomic layer etching", "surface": "bare Cu(111), then modified (added F: 3 in the cell, or 4.6 per nm²)", "kick": "It's given to the F atom, along the outward normal.", "series": "Other records change the material, its ending, the modifier, its coverage, the kicked atoms or the angle.", "method": "Born–Oppenheimer molecular dynamics in plane-wave PAW DFT, with r²SCAN in VASP, a cutoff of 400 eV and no dipole correction. It has a shifted 2×2 mesh, Gaussian smearing of 0.2 eV, whose free energy it follows, and the PAW files Cu and F.", "search": "The kicked atoms are given one common velocity, and the rest start still, at 0 K. Velocity Verlet moves them on VASP's forces, with no thermostat and a time step that keeps each move under about 0.1 Å. As bonds stretch, the electrons are solved again from spin-polarised starts, and a lower state is taken. A trial near the threshold then goes back to about where that state became the lower. The energy that it still gains is added to the outward motion of the kicked atoms and their ligands. A trial ends once the leading atom has turned back, or has come clear, with whatever it carries, by 2.5 Å more than the covalent radii's sum and at least 4 Å, or by 0.8 Å less once it's over the whole slab and pulled by under 0.2 eV/Å. One that does neither in 1.6 ps or 700 steps, or that nears the slab's next image, counts as not leaving. One that is clear counts as leaving if it has energy to spare. That is its kinetic energy along the normal, less the binding that remains and the numerical drift of the total energy, of which a hot molecule, or one with atoms that weren't kicked, is charged only its rise's share. The binding comes from the slab and the fragment calculated apart, each neutral and as it stands. Kicks are tried until one that takes it off and one that doesn't lie within 6%. That assumes that a stronger kick never does less, which can fail where the atom runs into others or can take them with it. Where that seemed likely, a weaker kick was tried too.", "limits": "This is one site and one direction, and counts only the first flight. What leaves is taken to be neutral, and the electrons stay in their lowest state that was found. Their total spin is free to change, which a real flight may be too quick for, and would then cost more. There are no vibrations, which would spread the threshold, and no spin–orbit coupling, which would lower it for a heavy open-shell atom. It isn't the ion energy at which sputtering begins, since an ion passes on only part of its energy, and that has to be turned outwards.", "check_against_measurements": "Three thresholds in r²SCAN were checked against electron-beam damage. A threshold's largest part is the energy to free an atom, which was checked by 24 elements' cohesive energies, without zero-point or spin–orbit terms. In r²SCAN those are a mean of 0.36 eV (6%) off, and the differences between elements 0.51 eV (25%), of which 94% have the right sign. The three thresholds meet the marks that were set beforehand, but those differences miss theirs, of 20%, so a comparison between elemental solids is rough. Its bonds to other elements weren't checked.", "slab": "Cu₆₀F₃, over 66 Å². The slab was cut from the bulk crystal, with 5 atomic layers. The lowest 2 are held at the bulk's places. The modified layer is the lowest, in r²SCAN+rVV10 in our DFT code, of those that learned potentials proposed after 8,307 trial structures. A plasma leaves a layer that is less ordered, and often thicker. Its lattice is r²SCAN+rVV10's, from our DFT code. Its free atoms were relaxed in r²SCAN in VASP, to a largest force of 0.04 eV/Å.", "threshold_in_r²SCAN": {"eV": 4.16, "between_eV": [4.056, 4.279], "found": "where the spare energy vanishes, by interpolation", "the_F_leaves_just_above_it_as": "F", "ratio_to_the_frozen_removal_energy": 1.03}, "doubts": ["Some of these results are doubtful; see the notes after them."], "the_kicked_atoms": {"about": "In r²SCAN, before the kick. Bonds are judged by distance, up to 1.25 times the covalent radii's sum, but none is counted between a compound's cations, and only one for an H on a non-metal. Bader's charges scatter by about 0.1 e between like atoms.", "kicked_mass_Da": 19.0, "depth_of_the_F_under_the_highest_atom_Å": 0.0, "bonds_to_the_rest_Å": {"F–Cu": [2.06, 2.07, 2.09]}, "Bader_charges_e": {"the_kicked_F": -0.71, "mean_of_the_atoms_that_hold_it": {"Cu": 0.2}}}, "frozen_removal_energy": {"about": "The energy to take the kicked atoms far away with every atom frozen, theirs and the slab's, as single points on the r²SCAN structure. The slab and the free atoms are each neutral, and each the lowest that a few starting spins led to. The other methods start from r²SCAN's electronic states, and only rVV10 has long-range dispersion. Nothing relaxes, so it's more than a desorption energy.", "eV": {"r²SCAN": 4.02, "r²SCAN+rVV10": 4.12, "PBEsol": 4.3, "RPBE": 3.59}, "the_methods": "agree that it costs energy", "spread_eV": 0.71, "spread_%_of_r²SCAN's": 17.7, "moments_in_r²SCAN_μB": {"free F": 1, "the slab that is left": 0.0}}, "trials_in_r²SCAN": [{"kick_eV": 4.056, "outcome": "F comes clear, but would fall back", "after_fs": 75, "steps_calculated": 34, "highest_rise_Å": 2.78, "kinetic_energy_along_the_normal_eV": 0.56, "binding_that_remains_eV": 0.65, "spare_eV": -0.1, "gained_by_changes_of_spin_state_eV": 0.02, "drift_of_the_total_energy_%_of_the_kick": 0.3}, {"kick_eV": 4.279, "outcome": "F leaves", "after_fs": 57, "steps_calculated": 30, "highest_rise_Å": 2.48, "kinetic_energy_along_the_normal_eV": 0.93, "binding_that_remains_eV": 0.75, "spare_eV": 0.12, "gained_by_changes_of_spin_state_eV": 0.02, "drift_of_the_total_energy_%_of_the_kick": 1.5}, {"kick_eV": 5.931, "outcome": "F leaves", "after_fs": 41, "steps_calculated": 28, "highest_rise_Å": 2.5, "kinetic_energy_along_the_normal_eV": 2.6, "binding_that_remains_eV": 0.72, "spare_eV": 1.83, "gained_by_changes_of_spin_state_eV": 0.04, "drift_of_the_total_energy_%_of_the_kick": 0.9}], "the_slowest_flight_that_left": {"about": "In r²SCAN, after the kick of 4.279 eV. The rise, the kinetic energy and the pull are along the normal, for the centre of mass of the kicked atoms with any ligands that hung on them, less any that have broken away. Their moment is that within the PAW spheres, which hold only part of it.", "columns": ["fs", "rise_Å", "kinetic_energy_eV", "the_cell's_potential_energy_eV", "pull_back_eV_per_Å", "moment_μB"], "rows": [[8.35, 0.53, 3.53, 0.74, 2.21, 0.0], [18.13, 1.06, 2.36, 1.89, 2.04, 0.0], [28.1, 1.5, 1.58, 2.65, 1.44, 0.0], [42.79, 2.04, 1.1, 3.14, 0.59, 0.42]], "hardest_pull_eV_per_Å": 2.4, "at_a_rise_of_Å": 0.8, "as_F_comes_clear": {"angle_from_the_normal_deg": 1, "kinetic_energy_of_its_sideways_motion_eV": 0.0, "kinetic_energy_of_the_slab_eV": 0.06, "largest_move_of_an_atom_of_the_slab_Å": 0.11}}, "least_energy_of_a_particle_that_could_give_the_kick": {"about": "By the kinematics of one elastic head-on collision, from the r²SCAN threshold. They hold only for one direct hit from behind the atom, as by an electron that has crossed a thin foil, and aren't thresholds for a plasma's ions.", "an_ion_eV": {"He": 7.23, "Ne": 4.16, "Ar": 4.76, "Kr": 6.9, "Xe": 9.41}, "an_electron_keV": 34.8}, "tests_of_the_method": {"The frozen removal energy in r²SCAN on a shifted 4×4 mesh": {"eV": 4.02, "difference_eV": -0.01, "difference_%": -0.1}}, "structure": {"about": "In Å, with atoms counted from 0.", "cell": [[8.721, 0.0, 0.0], [-4.36, 7.553, 0.0], [0.0, 0.0, 23.6]], "symbols": ["Cu", "Cu", "Cu", "Cu", "Cu", "Cu", "Cu", "Cu", "Cu", "Cu", "Cu", "Cu", "Cu", "Cu", "Cu", "Cu", "Cu", "Cu", "Cu", "Cu", "Cu", "Cu", "Cu", "Cu", "Cu", "Cu", "Cu", "Cu", "Cu", "Cu", "Cu", "Cu", "Cu", "Cu", "Cu", "Cu", "Cu", "Cu", "Cu", "Cu", "Cu", "Cu", "Cu", "Cu", "Cu", "Cu", "Cu", "Cu", "Cu", "Cu", "Cu", "Cu", "Cu", "Cu", "Cu", "Cu", "Cu", "Cu", "Cu", "Cu", "F", "F", "F"], "positions": [[-1.454, 2.518, 2.0], [-1.454, 5.035, 2.0], [-3.634, 6.294, 2.0], [0.727, 1.259, 2.0], [0.727, 3.776, 2.0], [2.907, 0.0, 2.0], [2.907, 2.518, 2.0], [2.907, 5.035, 2.0], [0.727, 6.294, 2.0], [5.087, 1.259, 2.0], [5.087, 3.776, 2.0], [7.267, 0.0, 2.0], [-0.727, 1.259, 4.056], [-0.727, 3.776, 4.056], [-2.907, 5.035, 4.056], [1.454, 0.0, 4.056], [1.454, 2.518, 4.056], [-0.727, 6.294, 4.056], [3.634, 1.259, 4.056], [3.634, 3.776, 4.056], [1.454, 5.035, 4.056], [5.814, 0.0, 4.056], [5.814, 2.518, 4.056], [3.634, 6.294, 4.056], [-0.003, -0.004, 6.15], [-0.002, 2.51, 6.177], [-2.174, 3.774, 6.155], [-2.177, 6.291, 6.178], [2.173, 1.253, 6.147], [-0.001, 5.036, 6.169], [4.356, 0.0, 6.167], [4.358, 2.518, 6.181], [2.176, 3.766, 6.133], [2.175, 6.3, 6.169], [6.538, 1.259, 6.171], [4.368, 5.031, 6.142], [-3.628, 6.291, 8.241], [0.724, 1.244, 8.265], [-1.459, 2.513, 8.261], [-1.451, 5.026, 8.264], [2.908, 0.002, 8.262], [0.722, 3.763, 8.238], [0.715, 6.299, 8.256], [5.085, 1.255, 8.251], [2.888, 2.497, 8.254], [2.907, 5.024, 8.168], [7.266, 0.008, 8.257], [5.1, 3.775, 8.255], [-2.954, 4.972, 10.319], [1.44, -0.001, 10.311], [-0.751, 1.178, 10.313], [-0.733, 3.777, 10.309], [-0.676, 6.248, 10.316], [1.49, 2.518, 10.325], [1.472, 5.022, 10.229], [5.837, -0.064, 10.327], [3.617, 1.259, 10.314], [3.612, 3.783, 10.229], [3.616, 6.256, 10.232], [5.81, 2.522, 10.315], [-2.153, 6.288, 11.737], [-0.036, 2.482, 11.742], [5.073, 1.248, 11.766]], "held_atoms": [0, 1, 2, 3, 4, 5, 6, 7, 8, 9, 10, 11, 12, 13, 14, 15, 16, 17, 18, 19, 20, 21, 22, 23], "kicked_atoms": [62], "direction_of_the_kick": [0, 0, 1], "moves_of_over_0.2_Å_by_the_end_of_the_trial_at_4.279_eV": {"F 62": [-0.01, 0.01, 2.48]}}, "notes_on_the_results": {"doubts": ["At 4.056 eV much binding remained where the trajectory stopped, 0.65 eV (16% of the kick). That usually means that the fragment still shares charge with the slab, which r²SCAN exaggerates. Any further loss to the slab is neglected.", "At 4.279 eV much binding remained where the trajectory stopped, 0.75 eV (18% of the kick). That usually means that the fragment still shares charge with the slab, which r²SCAN exaggerates. Any further loss to the slab is neglected."]}, "run_times": ["r²SCAN relaxation in VASP (63 atoms): 1,970 s on 32 vCPUs (AMD EPYC).", "single point in VASP (r²SCAN), 7 runs (62 to 63 atoms): 183 to 1,486 s each on 32 vCPUs (AMD EPYC, Intel Xeon).", "single points of a free atom or molecule in VASP, in several spin states (r²SCAN) (1 atoms): 45 s on 16 vCPUs (AMD EPYC).", "a leg of a r²SCAN trajectory in VASP, 8 runs (63 atoms): 2,817 to 7,457 s each on 32 vCPUs (AMD EPYC, Intel Xeon).", "single points in VASP (r²SCAN, r²SCAN+rVV10, PBEsol, RPBE), 2 runs (62 to 63 atoms): 627 to 1,378 s each on 32 vCPUs (AMD EPYC, Intel Xeon).", "single points of a free atom or molecule in VASP, in several spin states (r²SCAN, r²SCAN+rVV10, PBEsol, RPBE) (1 atoms): 59 s on 16 vCPUs (AMD EPYC).", "r²SCAN single point in VASP, with Bader's charges by critic2 (63 atoms): 342 s on 32 vCPUs (AMD EPYC)."]}